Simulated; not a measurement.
{"formula": "BaMg11Al", "space_group": "C2/m", "property": "relaxed structure and formation energy", "method": {"name": "r²SCAN", "program": "dft", "known_error": "On alloys and other crystals with few anions or none in our tests, it missed measured formation enthalpies by 0.05 eV per atom and volumes by 1.5% on average. Its competing phases and elements may have used any of our builds. Put on one zero, their energies agreed within 0.13 meV per atom in nine of ten, but about one magnetic run in fifty ended in another state."}, "notes": ["A learned potential took the relaxation's first steps, and DFT finished it. No distortion of lower symmetry was looked for, except any that an order of spins or orbitals brings, so the crystal may be unstable against one.", "The hull is built from a list of measured and predicted phases of these elements, in the same method. Most of those were relaxed by a learned potential and then loosely by DFT, which in a few left the potential's cell as it was.", "The states at the Fermi level are averaged over about 0.1 eV.", "A label such as Mg1 counts that element's sites, in the structure's order.", "The formation energy is relative to bcc Ba, hcp Mg and fcc Al.", "Our list of phases has no other structure of this formula, so none was compared."], "values": {"formation_energy_eV_per_atom": -0.055, "energy_above_hull_meV_per_atom": 11, "cohesive_energy_eV_per_atom": 1.94, "band_gap_eV": 0.0, "states_at_fermi_level_per_eV_per_atom": 0.4, "unenhanced_sommerfeld_coefficient_mJ_per_K2_per_mol_of_atoms": 0.94, "density_g_per_cm3": 2.24, "volume_Å3_per_atom": 24.64, "magnetic_order": "none", "dimensions_of_bonding": 3, "is_polar": false, "nearest_neighbours_Å": {"Mg–Al": 2.93, "Mg–Mg": 2.93, "Ba–Mg": 3.72}, "neighbours": {"Ba": "18 Mg at 3.72 to 3.98 Å and 2 Al at 3.99 Å", "Mg1": "2 Al at 2.93 Å, 8 Mg (4 at 3.00 and 4 at 3.16 Å) and 2 Ba at 3.97 Å [icosahedron]", "Mg2": "10 Mg at 2.93 to 3.23 Å and 2 Ba at 3.98 Å [icosahedron]", "Mg3": "1 Al at 2.95 Å, 9 Mg at 3.00 to 3.34 Å and 2 Ba at 3.72 and 3.75 Å [distorted icosahedron]", "Mg4": "12 Mg at 3.02 to 3.65 Å, 1 Al at 3.17 Å and 1 Ba at 3.72 Å", "Al": "10 Mg (2 at 2.93, 4 at 2.95 and 4 at 3.17 Å) and 2 Ba at 3.99 Å [icosahedron]"}, "lowest_mixture_of_other_formulas": [{"formula": "BaMg11", "space_group": "I4_1/amd", "share_of_atoms": 0.692, "formation_energy_eV_per_atom": -0.057, "structure_is_from": "Alexandria"}, {"formula": "Mg", "share_of_atoms": 0.211}, {"formula": "BaAl4", "space_group": "I4/mmm", "share_of_atoms": 0.096, "formation_energy_eV_per_atom": -0.28, "structure_is_from": "the Materials Project"}], "energy_above_that_mixture_meV_per_atom": 11}, "structure": {"cell": {"a": 5.852, "b": 14.786, "c": 7.937, "beta": 111.15}, "sites": [["Ba", "2a", 0, 0, 0], ["Mg", "2c", 0, 0, 0.5], ["Mg", "4e", 0.25, 0.25, 0], ["Mg", "8j", 0.1073, 0.3907, 0.2259], ["Mg", "8j", 0.1794, 0.1763, 0.3592], ["Al", "2d", 0, 0.5, 0.5]], "relaxed_in": "r²SCAN", "before_relaxation": {"source": "a calculated one from the Alexandria database", "space_group": "C2/m", "cell": {"a": 5.964, "b": 14.751, "c": 7.904, "beta": 111.37}, "sites": [["Ba", "2a", 0, 0, 0], ["Mg", "2c", 0, 0, 0.5], ["Mg", "4e", 0.25, 0.25, 0], ["Mg", "8j", 0.1068, 0.3909, 0.2254], ["Mg", "8j", 0.1794, 0.1755, 0.3596], ["Al", "2d", 0, 0.5, 0.5]]}}, "notes_on_the_results": {"notes": ["The relaxed crystal is itself among the listed phases, one from Alexandria.", "No moments survive from a start with parallel spins."]}, "run_times": {"relaxation_and_ground_state": ["The learned potential PET-MAD, first guess at the structure, which DFT may not use (13 atoms): 12 s on 4 vCPUs (Intel Xeon).", "r²SCAN single point, 2 runs (13 atoms): 13 s (108 k-points, light settings) and 20 s (36 k-points, spin-polarised) on 4 vCPUs (AMD EPYC).", "r²SCAN single point, 2 runs (13 atoms): 8 s (108 k-points, spin-polarised, light settings) and 13 s (320 k-points) on 16 vCPUs (AMD EPYC).", "r²SCAN relaxation (13 atoms, 160 k-points, 5 steps): 13 s on 16 vCPUs (AMD EPYC).", "r²SCAN single point with band energies (13 atoms, 192 k-points, bands at 243 k-points): 15 s on 16 vCPUs (AMD EPYC).", "Together these used 16 vCPU-minutes."]}}